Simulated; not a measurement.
{"formula": "Gd2CuO4", "space_group": "I4/mmm", "property": "the electronic and static permittivities, Born charges and optical vibrations at Γ", "method": {"name": "the dielectric response, starting from the crystal as relaxed in r²SCANh", "program": "our DFT code", "run_in": "r²SCAN, with PBEsol+U's ε∞", "as_run": ["A magnet's response isn't set up here in r²SCANh, so the crystal was relaxed again in r²SCAN. Its cell is then 0.3% larger, and its gap on the k-mesh is 0.42 eV."], "in_general": "Perturbation theory gives the electronic permittivity and, except in most magnets, the Born charges. Where it can't take the ground state's functional, another stands in. Harmonic vibrations give the ions' part. Against measurements, r²SCAN's electronic permittivity was typically 5% off (HSE06's 2%), at worst 31% high or 66% low, and the top frequency 3%. Across 120 crystals, r²SCAN's static permittivity was typically 4% off below 20, and 21% above. Our DFT code gives the electrons' response and force constants. A repeat uses VASP. Our own scripts take slopes where runs give only forces or Berry phases, impose symmetry and sum rules, find the modes, and apply Gonze and Lee's formulas."}, "notes": ["A magnet's response isn't set up here in r²SCANh, so the crystal was relaxed again in r²SCAN. Its cell is then 0.3% larger, and its gap on the k-mesh is 0.42 eV."], "caution": "Some of these results are doubtful; see the notes after them.", "structure": {"cell": {"a": 3.878, "c": 11.839}, "sites": [["Gd", "4e", 0, 0, 0.3501], ["Cu", "2a", 0, 0, 0], ["O", "4c", 0, 0.5, 0], ["O", "4d", 0, 0.5, 0.25]], "relaxed_in": "r²SCANh", "starting_structure": "a calculated one from the Materials Project"}, "values": {"electronic_permittivity": "6.91 (in PBEsol+U, on the structure from r²SCAN)", "static_permittivity": 20.3, "refractive_index": "2.629 (in PBEsol+U, on the structure from r²SCAN)", "birefringence": "0.65 (in PBEsol+U, on the structure from r²SCAN)", "lowest_optical_vibration_at_Γ_in_cm⁻¹": "112 (in r²SCAN)", "highest_vibration_at_Γ_without_the_longitudinal_shift_in_cm⁻¹": "557 (in r²SCAN)", "highest_vibration_at_Γ_with_the_longitudinal_shift_in_cm⁻¹": 615}, "notes_on_the_results": {"notes": ["Our DFT code calculated the vibrations at Γ and the Born charges in r²SCAN, from the forces and the Berry phases with atoms moved, for the relaxed crystal, in its magnetic order and averaged over that order's domains. Perturbation theory here doesn't take that functional with spin, so the electronic permittivity is PBEsol+U's, on the same structure. HSE06 gave no electronic permittivity. The electrons did not reach self-consistency. So PBEsol stood in, with a U of 7 eV on Cu. In our tests PBEsol+U's value was 8 to 34% above HSE06's in seven magnets, so it doesn't compare well with another crystal's in HSE06.", "Electronic permittivity ε∞, with the ions held: 7.99 in the plane of a and b and 4.74 along c, with a mean of 6.91. Well below the gap and above the vibrations, the mean gives a refractive index of 2.629, and the birefringence is 0.650, with the lower index for a field along c.", "Born charges in e, as means over directions: Gd +3.97, Cu +1.95 (principal values +0.55, +2.65 and +2.65), O1 −2.33 (principal values −3.09, −2.08 and −1.83), O2 −2.61 (principal values −2.79, −2.79 and −2.27).", "Static permittivity, with the ions free and the cell held: 23.0 in the plane of a and b and 14.9 along c, with a mean of 20.3. Of the 13.4 that the ions add to the mean, 4.52 comes from the vibration at 290 cm⁻¹ (kinetic energy 80% O and 18% Cu), 3.59 from that at 112 cm⁻¹ (49% Cu, 30% O and 21% Gd) and 2.69 from that at 260 cm⁻¹ (84% O). The polar vibrations' mean frequency, weighted by what each adds and taken over inverse squares, is 178 cm⁻¹.", "Optical vibrations at Γ, without the longitudinal shift, in cm⁻¹: 112* (×2), 118 (×2), 133*, 218, 260*, 265, 290* (×2), 347, 350* (×2), 515 (×2), 516*, 557* (×2). Those marked * are infrared-active. The lowest one's kinetic energy is 49% Cu, 30% O and 21% Gd, and the highest one's 87% O and 13% Cu. With the field that a long polar wave brings, the highest frequency in any direction is 615 cm⁻¹.", "For comparison, the crystal was relaxed again and calculated wholly in PBEsol, with a U of 7 eV on Cu. Its volume there is 1.6% smaller. That gives a mean electronic permittivity of 6.94 and a static one of 21.8, with the lowest vibration at 110 cm⁻¹."], "on_the_method": {"caveats": ["Our DFT code calculated the vibrations at Γ and the Born charges in r²SCAN, from the forces and the Berry phases with atoms moved, for the relaxed crystal, in its magnetic order and averaged over that order's domains. Perturbation theory here doesn't take that functional with spin, so the electronic permittivity is PBEsol+U's, on the same structure. HSE06 gave no electronic permittivity. The electrons did not reach self-consistency. So PBEsol stood in, with a U of 7 eV on Cu. In our tests PBEsol+U's value was 8 to 34% above HSE06's in seven magnets, so it doesn't compare well with another crystal's in HSE06."]}}, "run_times": {"this_calculation": ["Our DFT code, r²SCAN single point, 2 runs (14 atoms, spin-polarised): 19 s (75 k-points) and 2.5 min (200 k-points) on 4 vCPUs (Intel Xeon).", "Our DFT code, r²SCAN single point (14 atoms, 256 k-points, spin-polarised): 32 s on 16 vCPUs (AMD EPYC).", "Our DFT code, r²SCAN relaxation (14 atoms, 120 k-points, spin-polarised, 6 steps): 49 s on 16 vCPUs (AMD EPYC).", "Our DFT code, r²SCAN single point with band energies, 2 runs (14 atoms, 200 k-points, spin-polarised): 22 s (bands at 21 k-points) and 40 s (bands at 135 k-points) on 16 vCPUs (AMD EPYC).", "Our DFT code, r²SCAN finite-difference Γ-point phonons with their ground state (14 atoms, 128 k-points, spin-polarised): 8.7 min on 16 vCPUs (AMD EPYC).", "Our DFT code, r²SCAN single point with Berry-phase polarisation, 10 runs (14 atoms, 7×7×7 k-mesh, spin-polarised): 50 s to 4.0 min each on 16 vCPUs, summing to 26 min.", "Our DFT code, HSE06 single point, with its SCF unconverged, 2 runs (14 atoms, 48 k-points, spin-polarised): 2.0 to 2.1 min each on 16 vCPUs (AMD EPYC).", "Our DFT code, PBEsol+U single point, 9 runs (14 atoms, spin-polarised): from 8 s (36 k-points, light settings) to 52 s (200 k-points) on 4 vCPUs (Intel Xeon), summing to 3.8 min.", "Our DFT code, PBEsol+U search for the lowest filling of the orbitals, 3 runs (14 atoms, 3×3×3 k-mesh, spin-polarised, light settings): 6 to 39 s each on 4 vCPUs (Intel Xeon), summing to 51 s.", "Our DFT code, PBEsol+U single point with band energies, 2 runs (14 atoms, 200 k-points, bands at 134 k-points, spin-polarised): 18 s each on 16 vCPUs (AMD EPYC).", "Our DFT code, PBEsol+U single point with band energies, 3 runs (14 atoms, 200 k-points, spin-polarised): from 31 s (bands at 8 k-points) to 58 s (bands at 20 k-points) on 4 vCPUs (Intel Xeon), summing to 2.0 min.", "Our DFT code, PBEsol+U DFPT permittivity and Born charges with their ground state (14 atoms, 200 k-points, 800-point k-mesh for the field's response in a reduced basis, spin-polarised): 6.7 min on 16 vCPUs (AMD EPYC).", "Our DFT code, PBEsol+U relaxation (14 atoms, 120 k-points, spin-polarised, 6 steps): 36 s on 16 vCPUs (AMD EPYC).", "Our DFT code, PBEsol+U DFPT Γ-point phonons, permittivity and Born charges with their ground state (14 atoms, 200 k-points, 800-point k-mesh for the field's response in a reduced basis, spin-polarised): 15 min on 16 vCPUs (AMD EPYC).", "Together these used 18 vCPU-hours."]}}